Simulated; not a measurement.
{"formula": "CsYPuBr6", "space_group": "P-31c", "property": "effective masses", "method": {"name": "r²SCAN+rVV10 without spin–orbit coupling or phonons, as the bare bands' conductivity masses, averaged over each edge's carriers at 300 K", "program": "The DFT code and BoltzTraP2 26.3.1"}, "notes": ["A carrier's mass is the harmonic mean over directions.", "The distance to the next band is the least at one k-point, among the states within 0.1 eV of the edge.", "A density-of-states mass is that of one band with both spins which would hold as many carriers.", "Spin–orbit coupling splits a degenerate valence top, and can make the holes' density-of-states mass lighter.", "The moments are held in their order, which a real crystal may have lost at 300 K. Another order, even of nearly the same energy, can halve or double a heavy mass.", "Values are capped at 50 mₑ. A heavier mass is only rough, and the interpolation's noise can make it far too light.", "In reality an actinide's 5f bands are much changed by spin–orbit coupling and by correlation, which are left out, so the figures for any edge that is made of them are only a rough guide.", "Coordinates of k are in the reciprocal axes of the conventional cell.", "The remaining notes are on the crystal's structure and ground state.", "A partly filled 5f shell has several states in r²SCAN, and a calculation can end in one that is up to 0.1 eV per atom above the lowest, with another gap and another ranking of the magnetic orders.", "r²SCAN puts the filled 5f levels of plutonium too high and the empty ones too low, so the real gap may be much wider than r²SCAN's, as it was by 1.5 to 2 eV in our tests of three dioxides.", "The ground state's two gaps alone don't show whether spin–orbit coupling has inverted the bands.", "With spin–orbit coupling a gap in r²SCAN+rVV10 is usually too narrow, unless the bands are inverted, so it needn't be nearer the real one than the gap without.", "r²SCAN+rVV10 can choose the wrong magnetic order, or give one to a crystal that really has none."], "caution": "Some of these results are doubtful; see the notes after them.", "values": {"electron_mass_mₑ": 8.5, "electron_masses_by_direction_mₑ": {"in the ab plane": 6.7, "along c": 19}, "electron_density_of_states_mass_mₑ": 7.5, "effective_density_of_conduction_states_at_300_K_per_cm3": 5.2e+20, "conduction_bottom_at": "near k = (0.25, 0.25, 0.29)", "distance_to_the_next_conduction_band_of_its_spin_eV": 0.0, "distance_to_the_conduction_bottom_of_the_other_spin_eV": 0.14, "hole_mass_mₑ": "over 50", "hole_masses_by_direction_mₑ": {"in the ab plane": 39, "along c": "over 50"}, "hole_density_of_states_mass_mₑ": 20, "effective_density_of_valence_states_at_300_K_per_cm3": 2.3e+21, "valence_top_at": "Γ", "distance_to_the_next_valence_band_of_its_spin_eV": 0.0, "distance_to_the_valence_top_of_the_other_spin_eV": "over 3"}, "structure": {"cell": {"a": 7.585, "c": 14.815}, "sites": [["Cs", "2b", 0, 0, 0], ["Y", "2c", "1/3", "2/3", 0.25], ["Pu", "2d", "2/3", "1/3", 0.25], ["Br", "12i", 0.018, 0.3915, 0.1372]], "relaxed_in": "r²SCAN+rVV10", "starting_structure": "a calculated one from the Alexandria database"}, "ground_state": {"method": "r²SCAN+rVV10", "program": "dft", "energy_above_hull_meV_per_atom": 54, "magnetic_order": "ferromagnetic", "kind_of_order_is_decided_in_this_method": false}, "notes_on_the_results": {"notes": ["Spin–orbit coupling, which is left out, takes much of r²SCAN+rVV10's gap, so the real masses may be far from these, and even several times lighter.", "Holes, whose edge lies at Γ: 39.3 mₑ in the ab plane and 1200 along c, with a harmonic mean of 58. Their density-of-states mass, that of one band with both spins which would hold as many carriers as all their valleys do, is 20.2 mₑ. Four bands of one spin meet at the edge, to within 5 meV. The other spin's edge lies about 4.50 eV lower.", "The gap of these bands, 0.62 eV, is well under HSE06's, 1.68, so their edges may be other states than the real ones, or have other shapes.", "The remaining notes are on the crystal's structure and ground state.", "The ground state's moments on plutonium are the spins alone, without the orbital moments that spin–orbit coupling brings. The real moments on plutonium, and their order, may be quite different, or they may vanish.", "The magnetic order is undecided, since the lowest states are too close to rank with confidence. The spins lie 7.6 Å or more apart and hardly couple, so they would be paramagnetic at all but the lowest temperatures."], "on_the_method": {"known_error": "We have no test on magnets or on bands as narrow as its electrons' and holes', whose masses depend strongly on the functional, and whose real carriers often hop as small polarons."}}, "run_times": {"this_property": ["r²SCAN+rVV10 single point with band energies, 6 runs (18 atoms, 75 k-points, spin-polarised): from 42 s (bands at 2 k-points) to 4.3 min (bands at 320 k-points) on 16 vCPUs (Intel Xeon), summing to 13 min.", "BoltzTraP2, band interpolation and Boltzmann transport (18 atoms, 22 bands, 158 irreducible k-points): 5 s on 4 vCPUs (Intel Xeon).", "Together these used 3.4 vCPU-hours."]}}